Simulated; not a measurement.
{"formula": "AgZn2InS4", "space_group": "I-42m", "property": "point defect", "of": {"defect": "Al on Zn's site"}, "method": {"name": "r²SCAN supercell at one k-point, searched from several starting structures in PBEsol, corrected for its size, and set against HSE06's band edges", "program": "VASP 6.6.1, with our DFT code for the band edges and the permittivity, and pydefect 0.10.1 for the correction"}, "notes": ["Charges from +1 to −1 were calculated, in a supercell of 48 atoms whose images lie 10.5 Å apart. There, at one mean-value k-point, away from Γ, VASP relaxed ten defect structures with PBEsol, and then, with r²SCAN, the best at each charge that the defect held. A relaxation stops, often at its first step in the second functional, once it is predicted to gain under 4 meV more in the first or 8 meV in the second, and that gain is counted. One that runs out of steps may have up to 50 meV left. The size correction (after Kumagai and Oba) uses a static permittivity of 9.1 to 9.3 by axis.", "Only the nearest neighbours are listed, so longer bonds may be left out.", "The remaining notes are on the crystal's structure and ground state.", "r²SCAN puts Cu's and Ag's filled d levels too high, so such a compound's gap is typically 0.6 to 1.1 eV too narrow, and can close."], "caution": "Some of these results are doubtful; see the notes after them.", "structure": {"cell": {"a": 5.588, "c": 11.236}, "sites": [["Ag", "2a", 0, 0, 0], ["Zn", "4d", 0, 0.5, 0.25], ["In", "2b", 0, 0, 0.5], ["S", "8i", 0.2455, 0.2455, 0.3637]], "relaxed_in": "r²SCAN", "starting_structure": "a calculated one, made by putting other elements into a structure from the Materials Project or the Crystallography Open Database and relaxing it with the learned potential PET-OMat"}, "values": {"host_band_gap_eV": 2.18, "stable_charges": [1, 0], "transition_levels": [{"charges": "+1/0", "above_valence_band_eV": 2.15, "below_conduction_band_eV": 0.03, "kind": "shallow donor"}], "formation_energy_with_fermi_level_at_valence_band_top_eV": {"+1": -0.98, "0": 1.17}, "formation_energy_with_fermi_level_in_mid_gap_eV": 0.11, "growth_for_these_energies": {"favours_the_defect": "most", "chemical_potentials_from_elements_at_0_K_eV": {"Al": -2.27, "Zn": -1.28}, "in_equilibrium_with": ["the phases into which the crystal would decompose, in its place", "elemental Ag", "solid ZnS from the Materials Project", "solid AgInS₂ from the Materials Project", "solid AgAlS₂ from the Materials Project", "solid AgIn₅S₈ from the Materials Project"]}}, "ground_state": {"method": "r²SCAN", "program": "our DFT code", "energy_above_hull_meV_per_atom": 18, "magnetic_order": "none"}, "notes_on_the_results": {"notes": ["Aligned by the mean electrostatic potential, HSE06's valence-band top lies 0.46 eV below r²SCAN's, and its conduction-band bottom 0.20 eV above r²SCAN's, whose gap is 1.52 eV with the supercell's settings. Unless it is said below, a deep level stays put while those edges move, so its depth changes by that edge's shift.", "The level (+1/0) is shallow: no deeper state of its electron was found by a search that began in PBEsol, and a hydrogen-like model with a calculated band mass of 0.18 free-electron masses binds it by roughly 0.03 eV.", "At a charge of +1, it has 4 S at 2.28 Å, where Zn had 4 S at 2.35 Å.", "These energies put the crystal 18 meV per atom above its competing phases of other formulas, which is within the functional's error, so it is taken as level with them, which narrows the chemical potentials' range or fixes them.", "At a charge of −1 the extra electrons spread widely from each of the search's usual starting structures that settled in PBEsol, whose conduction band lies too low. So three distorted starting structures were relaxed again at a k-point where that band lies 0.38 eV higher. The lowest structure that kept those electrons localised was relaxed in r²SCAN at the usual k-point, and kept them there too.", "With the Fermi level at the valence-band top, the formation energy is 4.24 eV at a charge of −1. By these runs that charge is never stable, and in a larger cell the defect may not keep it.", "With the Fermi level less than 0.98 eV above the valence-band top its energy is below zero, so it would form until it had pushed the Fermi level back."], "on_the_method": {"known_error": "Twenty donors' levels were 0.15 eV from measured ones on average, but the seven deeper than 0.1 eV were 0.4 off and the worst 1.4; formation energies were 0.5 eV off for Schottky and Frenkel pairs, nearly all in halides, and a like calculation of neutral oxygen vacancies was 0.8 eV off."}}, "run_times": {"this_property": ["Our DFT code, r²SCAN single point (8 atoms, 75 k-points): 9 s on 4 vCPUs (AMD EPYC).", "Our DFT code, HSE06 single point (8 atoms, 75 k-points): 25 s on 16 vCPUs (AMD EPYC).", "Our DFT code, r²SCAN single point with band energies (8 atoms, 147 k-points, bands at 4 k-points): 10 s on 4 vCPUs (AMD EPYC).", "Our DFT code, r²SCAN DFPT Γ-point phonons, permittivity and Born charges with their ground state (8 atoms, 5×5×5 k-mesh, 7×7×7 k-mesh for the density and further k-points of its own for the field's response): 28 s on 16 vCPUs (AMD EPYC).", "pydefect, finite-size charge corrections, 13 runs: 2 to 3 s each on 4 vCPUs, summing to 28 s.", "Its runs, timed or not, include those on the perfect crystal, and any on an element, but not those behind its hull of competing phases."]}}